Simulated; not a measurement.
{"formula": "Ba2HgO2Br2", "space_group": "C2/m", "property": "spin–orbit splittings at the band edges", "method": {"name": "r²SCAN with spin–orbit coupling", "program": "dft", "known_error": "In our tests on 11 semiconductors with no atom heavier than tellurium, r²SCAN's split-off energies were typically 5% under the measured ones (in Carrier and Wei, arXiv:cond-mat/0403409), while its gaps are usually too narrow, and its spin splittings have had only one test against measurement (Sakano et al., arXiv:1205.3005)."}, "notes": ["The bands, and so the gap, were made self-consistent with spin–orbit coupling, with no atom moved.", "The crystal has an inversion, which with time reversal keeps every level twofold, so no band's spins are split.", "Coordinates of k are in the reciprocal axes of the conventional cell.", "The remaining notes are on the crystal's structure and ground state.", "The gap in r²SCAN+rVV10 is typically 20 to 30% too narrow, by our tests."], "values": {"r²SCAN_gap_without_the_coupling_eV": 3.99, "r²SCAN_gap_with_the_coupling_eV": 3.93, "valence_top_at": "zone-boundary point k = (1, 0, −0.5)", "conduction_bottom_at": "Γ", "valence_spin_splitting_meV": 0, "valence_spin_splitting_coefficient_α_eV_Å": 0, "conduction_spin_splitting_meV": 0, "conduction_spin_splitting_coefficient_α_eV_Å": 0}, "structure": {"cell": {"a": 12.104, "b": 4.258, "c": 8.308, "beta": 121.99}, "sites": [["Ba", "4i", 0.192, 0, 0.7567], ["Hg", "2a", 0, 0, 0], ["O", "4i", 0.1841, 0, 0.066], ["Br", "4i", 0.4248, 0, 0.6387]], "relaxed_in": "r²SCAN+rVV10", "starting_structure": "a calculated one, made by putting other elements into a structure from the Materials Project or the Crystallography Open Database and relaxing it with the learned potential PET-OMat"}, "ground_state": {"method": "r²SCAN+rVV10", "program": "dft", "energy_above_hull_meV_per_atom": 0, "magnetic_order": "none"}, "notes_on_the_results": {"notes": ["Without the coupling, neither edge is a threefold level that lies clear of the other bands, so no split-off energy is given."]}, "run_times": {"this_property": ["r²SCAN single point, 2 runs (7 atoms): 9 s (60 k-points) and 15 s (225 k-points) on 4 vCPUs (Intel Xeon).", "r²SCAN single point with band energies, 3 runs (7 atoms, 60 k-points): from 8 s (bands at 10 k-points) to 26 s (bands at 106 k-points) on 4 vCPUs (Intel Xeon), summing to 45 s.", "r²SCAN+SOC single point with band energies (7 atoms, 60 k-points, with a search for the band edges over many further k-points): 11 s on 16 vCPUs (Intel Xeon).", "Together these used 7.5 vCPU-minutes."]}}